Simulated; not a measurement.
{"property": "adsorption energy beyond DFT", "adsorbate": "TiCl4", "adsorbate_name": "titanium tetrachloride", "adsorbate_formula": "Cl4Ti", "surface": "bare β-Ga₂O₃(010)", "series": ["Adsorption of compounds of Ti on bare β-Ga₂O₃(010), changing the ligands", "Adsorption of the compounds MCl4 on bare β-Ga₂O₃(010), changing the central atom M", "Adsorption of TiCl4 on bare oxides, changing the oxide", "Adsorption of TiCl4 on β-Ga₂O₃(010), changing how the surface is ended"], "definition": "The energy of the slab with one adsorbate, less those of the relaxed clean slab and the free adsorbate, so that a negative one means binding. It has no zero-point, thermal or spin–orbit term.", "slab": "The slab was cut from the bulk crystal, with 6 planes, of which the lowest 2 are held. Its back is bare and relaxed. Its cell has 48 Ga and 72 O, and one adsorbate on one side, which is 0.73 per nm².", "structures": "A value beyond DFT is from single points on r²SCAN+rVV10's lattice and structures, and not at its own minimum. The structure with the adsorbate is the lowest found in which it stays whole, from poses that learned potentials proposed. Its Ti is bonded to 2 O of the surface; 1 of its Cl is bonded to 1 Ga of the surface; 1 of its Cl is bonded to 2 Ga of the surface. Within the slab 1 Ga–O bond opened.", "methods": {"RPA": "Exact exchange and the RPA's correlation on PBEsol's orbitals, with PAW, cutoffs of 570 eV for the orbitals and 200 eV for the response, and the DFT code's own corrections for that cutoff and for the mesh. It takes the whole slab, without spin, in a cell 22 Å high, with the Γ point, and the free adsorbate in a box. rSE adds renormalised single excitations.", "the functionals": "Plane-wave PAW DFT, with a dipole correction and Gaussian smearing of 0.01 eV, extrapolated to none. r²SCAN+rVV10 relaxed the slabs at a cutoff of 570 eV with the Γ point. rev-vdW-DF2, RPBE-D3, HSE06-D3 and ωB97M-V are self-consistent single points on those structures, at 510 eV (570 for ωB97M-V). D3 is the dftd3 library's, with zero damping for RPBE and Becke–Johnson damping for HSE06. The free adsorbate is in a box, at Γ. The DFT code's cutoffs are the middle of a smooth edge, and its single points have its search for lower electronic states. The slab's runs have no spin, and that with the adsorbate was tested for a magnetic state."}, "known_errors": {"beyond DFT": "This sort of face and adsorbate is unchecked against measurements. Against 25 measured energies of small molecules on bare MgO, TiO₂ and ZnO, RPA+rSE erred by 0.15 eV (24%) on average, nearly all by binding too strongly, which met our marks; RPA erred by 0.09 eV (15%) on average, which met our marks; r²SCAN+rVV10 erred by 0.12 eV (20%) in the same cases. rSE can overshoot in bonds to a metal with an empty d shell, as it did by 0.23 eV (29%) against 13 measurements on TiO₂. In 76 adsorptions on covalent faces, mostly weak ones (with a median of 0.4 eV), correcting a cluster to CCSD(T) moved RPA+rSE by 0.03 eV (6%) on average, and the RPA alone lay 0.09 eV (17%) from the result. In tests of convergence alone, a finer mesh or a higher response cutoff moved the RPA by 0.01 eV (1%) on average.", "the functionals": "Against 25 measured energies of small molecules on bare MgO, TiO₂ and ZnO, r²SCAN+rVV10 passed our check. It missed them by 0.12 eV on average (20% of their mean), always binding too strongly, and changes between like cases by 0.08 eV (23%). The other methods' errors in the energies were 9% in rev-vdW-DF2, 17% in RPBE-D3, 24% in HSE06-D3 and 19% in ωB97M-V. None of those adsorbates had Cl or Ti, so this case counts as unchecked. In 76 adsorptions of molecules on silicon and, less often, its oxide and nitride, mostly weak ones, the mean differences from our values corrected to CCSD(T) were 8% (0.05 eV) for r²SCAN+rVV10, 10% for rev-vdW-DF2, 12% for ωB97M-V, 15% for RPBE-D3 and 17% for HSE06-D3. In 70 random cases, two searches that were at least as thorough as this one differed by over 0.05 eV in five (by up to 1.2 eV, or about 50%), and in a sixth only one of them found a minimum with the molecule whole. So a lower structure is missed in a few per cent or more. In 25 cases, 1.3 to 2 times the area moved the energy by 0.02 eV on average (1%), and 0.19 at most. In 27 cases on nine crystalline faces, a slab half as thick again moved it by 0.01 eV on average (1%) and 0.08 at most, but on rutile TiO₂(110) the thickness moved it by up to 0.3 eV (12%)."}, "notes": ["The energies here count from a higher, metastable form."], "doubts": ["Some of these results are doubtful; see the notes after them."], "adsorption_energy_eV": {"RPA+rSE": -3.5, "RPA": -3.07, "r²SCAN+rVV10": -3.4, "rev-vdW-DF2": -2.91, "RPBE-D3": -2.73, "HSE06-D3": -3.58, "ωB97M-V": -3.47}, "agreement": "All the methods agree on the sign.", "parts_of_RPA+rSE_eV": {"without_correlation": -1.86, "RPA_correlation": -1.21, "single_excitations": -0.43}, "structure": {"about": "In Å, from the slab's nearest atom, with z along the outward normal.", "cell_ang": [[11.595, 0.0, 0.0], [-2.913, 11.854, 0.0], [0.0, 0.0, 29.0]], "adsorbate": ["Ti 0.97 0.29 1.64", "Cl 2.42 -1.90 1.52", "Cl 1.42 -0.03 3.81", "Cl -1.22 -1.14 2.20", "Cl 0.35 2.35 1.95"], "nearest_atoms_of_the_slab": ["O 0.00 0.00 0.00", "O 2.56 0.71 0.58", "Ga -1.77 -0.68 0.07", "Ga 1.19 -3.07 -0.14", "Ga 3.90 -0.62 0.05", "O -0.40 4.17 -0.01", "O 2.63 -4.18 -0.12", "Ga 2.57 2.39 -0.27", "O 3.80 -1.76 -1.41", "O 1.17 -1.87 -1.57", "Ga 0.88 0.02 -1.68", "O -3.26 0.37 0.02", "O 2.48 4.12 0.06", "O -0.40 -3.77 0.10", "Ga -0.38 3.10 -1.45", "O 1.16 1.97 -1.54", "O -1.84 -1.80 -1.40", "O 5.27 -3.81 0.06", "Ga 4.10 -3.73 -1.38", "O 5.52 0.02 0.14"]}, "notes_on_the_results": {"doubts": ["It counts as whole, but has 2 Ti–Cl bonds stretched by over 18%, and so has gone part of the way to a reaction."]}, "run_times": ["the RPA on PBEsol's orbitals, in the DFT code, 2 runs (120 to 125 atoms): 61 to 71 s each on one H200.", "the RPA on PBEsol's orbitals, for the free adsorbate, in the DFT code (5 atoms): 21 s on one H200."]}